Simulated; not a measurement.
{"formula": "BaYCuSe3", "space_group": "Cmcm", "property": "point defect", "of": {"defect": "Ba on Y's site"}, "method": {"name": "HSE06 supercell at one k-point, with the atoms held where r²SCAN+rVV10 left them after a search in PBEsol, and corrected for its size", "program": "VASP 6.6.1, with our DFT code for the band gap and the permittivities, and pydefect 0.10.1 for the correction"}, "notes": ["Charges from +1 to −1 were calculated, in a supercell of 60 atoms whose images lie 10.6 Å apart. There, at one mean-value k-point, away from Γ, VASP relaxed eight defect structures with PBEsol, and then, with r²SCAN+rVV10, the best at each charge that the defect held. A relaxation stops, often at its first step in the second functional, once it is predicted to gain under 4 meV more in the first or 8 meV in the second, and that gain is counted. One that runs out of steps may have up to 50 meV left. The size correction (after Kumagai and Oba) uses a static permittivity of 12.4 to 15.9 by axis.", "Only the nearest neighbours are listed, so longer bonds may be left out.", "A shallow level's depth isn't the hybrid's own, since the model takes its mass and permittivity from the study in r²SCAN.", "The remaining notes are on the crystal's structure and ground state.", "r²SCAN+rVV10 puts Cu's and Ag's filled d levels too high, so such a compound's gap is typically 0.6 to 1.1 eV too narrow, and can close."], "caution": "Some of these results are doubtful; see the notes after them.", "values": {"host_band_gap_eV": 1.78, "stable_charges": [0, -1], "transition_levels": [{"charges": "0/-1", "above_valence_band_eV": 0.04, "below_conduction_band_eV": 1.74, "kind": "shallow acceptor"}]}, "structure": {"cell": {"a": 4.148, "b": 13.908, "c": 10.591}, "sites": [["Ba", "4c", 0, 0.2538, 0.25], ["Y", "4a", 0, 0, 0], ["Cu", "4c", 0, 0.533, 0.25], ["Se", "4c", 0, 0.9321, 0.25], ["Se", "8f", 0, 0.3648, 0.5616]], "relaxed_in": "r²SCAN+rVV10", "starting_structure": "a calculated one from the Materials Project"}, "ground_state": {"method": "r²SCAN+rVV10", "program": "our DFT code", "energy_above_hull_meV_per_atom": 0, "magnetic_order": "none"}, "notes_on_the_results": {"notes": ["VASP then ran HSE06 on two of the defect's structures and on the perfect cell, with the atoms held. Those are the states that were stable in r²SCAN or might become so, and the hybrid hasn't tested any other charge. The valence-band top is the perfect cell's highest level, moved by r²SCAN's step from its k-point to the true top, and the gap of 1.8 eV is HSE06's by our DFT code.", "As the Fermi level rises through the gap, the defect's charge goes from 0 to −1. (0/−1) is shallow: no deeper state of its hole was found, and a hydrogen-like model with a calculated band mass of 0.59 free-electron masses binds it by roughly 0.04 eV. No positive state was found to be stable in the gap.", "Counting from the valence-band top, the study from r²SCAN+rVV10's energies, in the same gap, has (0/−1) shallow, about 0.04 eV from the valence-band top by a hydrogen-like model.", "At a charge of −1, it has 6 Se at 2.97 to 3.11 Å and 4 Cu at 3.45 Å, where Y had 6 Se at 2.81 to 2.87 Å and 4 Cu at 3.39 Å.", "In HSE06 some of the charge is in a band at a charge of 0, so that state is left out.", "These further numbers aren't settled. A state at a charge of 0 isn't counted, since some of the charge is in a band. If it is counted, then by HSE06's own states, at 0 and −1, (0/−1) lies 0.02 eV above the valence-band top. The energy of so spread a hole depends on the cell. At its one k-point, the perfect crystal's highest filled level lies 0.19 eV below the valence-band top, and the hole gains up to 0.09 eV by exchange with itself."], "on_the_method": {"known_error": "This sort of defect wasn't checked systematically, but donors' levels deeper than 0.1 eV were 0.3 eV from measured ones on average, and anion vacancies' 0.5 eV."}}, "run_times": {"this_property": ["Our DFT code, r²SCAN single point, 2 runs (12 atoms): 16 s (144 k-points) and 19 s (48 k-points) on 4 vCPUs (AMD EPYC).", "Our DFT code, r²SCAN single point with band energies, 2 runs (12 atoms, 48 k-points): 17 s (bands at 8 k-points) and 29 s (bands at 52 k-points) on 4 vCPUs (AMD EPYC).", "Our DFT code, HSE06 single point with band energies (12 atoms, 81 k-points, bands at 2 k-points): 4.0 min on 16 vCPUs (AMD EPYC).", "Our DFT code, r²SCAN single point with band energies (12 atoms, 96 k-points, bands at 4 k-points): 18 s on 4 vCPUs (AMD EPYC).", "Our DFT code, r²SCAN DFPT Γ-point phonons, permittivity and Born charges with their ground state (12 atoms, 96 k-points, further k-points of its own for the field's response): 79 s on 16 vCPUs (AMD EPYC).", "pydefect, finite-size charge corrections, 9 runs: 2 to 3 s each on 4 vCPUs (AMD EPYC), summing to 26 s.", "Its runs, timed or not, include those on the perfect crystal, and the semilocal search for the defect's structures."]}}